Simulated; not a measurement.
{"formula": "SrIrAl4", "space_group": "Cmcm", "property": "electric field gradients and quadrupole couplings", "method": {"name": "r²SCAN", "program": "dft", "known_error": "These runs use's own PAW data, which differ from the ground state's."}, "notes": ["The gradients are for atoms at rest. Vzz is the tensor's principal value of largest size. A coupling is the size of eQVzz/h, for the isotope's tabulated quadrupole moment Q (Stone, IAEA, INDC(NDS)-0833, 2021). A site's number counts its element's sites in the structure's order.", "Spin–orbit coupling is left out, which can move the gradients at and beside Ir. In our tests it moved some heavy elements' by next to nothing, and Bi's in Bi₂Se₃ by over half."], "caution": "Some of these results are doubtful; see the notes after them.", "values": {"sites": {"Sr": {"Vzz_1e21_V_per_m2": 4.7, "asymmetry": 0.06, "isotope": "87Sr", "quadrupole_coupling_size_MHz": 34.7, "highest_NQR_line_MHz": 5.77}, "Ir": {"Vzz_1e21_V_per_m2": 6.88, "asymmetry": 0.82, "Vzz_axis": "along c", "isotope": "191Ir", "quadrupole_coupling_size_MHz": 136, "highest_NQR_line_MHz": 75.1}, "Al1": {"Vzz_1e21_V_per_m2": 1.47, "asymmetry": 0.97, "isotope": "27Al", "quadrupole_coupling_size_MHz": 5.21, "highest_NQR_line_MHz": 1.39}, "Al2": {"Vzz_1e21_V_per_m2": -4.33, "asymmetry": 0.21, "isotope": "27Al", "quadrupole_coupling_size_MHz": 15.3, "highest_NQR_line_MHz": 4.56}, "Al3": {"Vzz_1e21_V_per_m2": 3.2, "asymmetry": 0.34, "isotope": "27Al", "quadrupole_coupling_size_MHz": 11.3, "highest_NQR_line_MHz": 3.33}}}, "structure": {"cell": {"a": 4.217, "b": 16.454, "c": 6.857}, "sites": [["Sr", "4c", 0, 0.3814, 0.25], ["Ir", "4c", 0, 0.7233, 0.25], ["Al", "4a", 0, 0, 0], ["Al", "4c", 0, 0.576, 0.25], ["Al", "8f", 0, 0.1927, 0.0552]], "relaxed_in": "r²SCAN", "starting_structure": "a calculated one from the Alexandria database"}, "ground_state": {"method": "r²SCAN", "program": "dft", "energy_above_hull_meV_per_atom": 106, "magnetic_order": "none"}, "notes_on_the_results": {"notes": ["By Löwdin's projections in the DFT code, Ir's d orbitals hold 8.25 electrons, and dxy + dx²−y² − (dxz + dyz)/2 − dz² is −0.02, with z along the axis of Vzz. These counts move charge from anions to cations, so they compare only between sites with like neighbours, and to about 0.03 electron. A positive imbalance makes Vzz more positive, but uneven p orbitals, which aren't counted, often outweigh it.", "The gradient at Ir is less sure than the known error says.", "At Sr, Al1, Al2 and Al3, a coarser mesh of k-points may change the gradient by up to a quarter, or by 0.04 × 10²¹ V/m² where it is small.", "Where the asymmetry is near 1, Vzz's sign and axis say little.", "The remaining notes are on the crystal's structure and ground state.", "Another structure of this formula, one built by analogy with a form of SrIrIn₄, in space group Pmma, lies 92 meV per atom below the crystal."]}, "run_times": {"this_property": ["r²SCAN single point with electric field gradients (12 atoms, 750 k-points): 83 s on 4 vCPUs (Intel Xeon).", "r²SCAN single point with electric field gradients on a coarser k-mesh as a check (12 atoms, 360 k-points): 15 s on 4 vCPUs (Intel Xeon).", "r²SCAN single point (12 atoms, 360 k-points): 20 s on 4 vCPUs (AMD EPYC).", "Together these used 7.9 vCPU-minutes."]}}